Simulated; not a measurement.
{"formula": "Cu3SbSe3", "space_group": "Pnma", "property": "band gap under pressure", "method": {"name": "r²SCAN, from cells of slightly less and more volume with the shape and atoms relaxed, at 0 K", "program": "dft", "known_error": "In our tests of r²SCAN on nine mostly stiff crystals without moments, the gap's dE/d ln V was on average 1.0 eV from the measured one and its dE/dP 7 meV per GPa, though a soft crystal's error per GPa can be many times that."}, "notes": ["The slopes leave out spin–orbit coupling, which can change them.", "The remaining notes are on the crystal's structure and ground state.", "r²SCAN puts Cu's and Ag's filled d levels too high, so such a compound's gap is typically 0.6 to 1.1 eV too narrow, and can close."], "caution": "Some of these results are doubtful; see the notes after them.", "structure": {"cell": {"a": 8.017, "b": 10.604, "c": 6.829}, "sites": [["Cu", "4c", 0.209, 0.25, 0.0532], ["Cu", "8d", 0.1034, 0.0508, 0.2269], ["Sb", "4c", 0.2472, 0.25, 0.6165], ["Se", "4c", 0.0089, 0.25, 0.3555], ["Se", "8d", 0.1576, 0.0598, 0.8449]], "relaxed_in": "r²SCAN", "starting_structure": "a measured one from the Crystallography Open Database"}, "values": {"gap_slope_with_pressure_meV_per_GPa": -25.0, "gap_slope_with_log_volume_eV": 1.43, "least_direct_gap_slope_with_log_volume_eV": 0.09, "hydrostatic_bulk_modulus_GPa": 57.0}, "ground_state": {"method": "r²SCAN", "program": "dft", "energy_above_hull_meV_per_atom": 31, "band_gap_eV": 0.73, "band_gap_with_spin_orbit_eV": 0.7, "magnetic_order": "none"}, "notes_on_the_results": {"notes": ["With 2% less and more volume (steps of 0.02 in ln V), and the shape and atoms relaxed, the pressure changes by +1.18 and −1.10 GPa, which is a bulk modulus of 57.0 GPa. Each 1% of volume changes a by 0.27%, b by 0.18% and c by 0.55%.", "The r²SCAN gap changes by −29 meV when squeezed and by +29 meV when stretched, so dE/d ln V is 1.43 eV and dE/dP is −25.0 meV per GPa.", "The least direct gap changes by −1 meV when squeezed and by +3 meV when stretched, so its dE/d ln V is 0.09 eV and its dE/dP is −1.6 meV per GPa. The two sides differ, so that slope is rough.", "A slope of under 1 eV in the volume is within the method's error, so even its sign is unsure."]}, "run_times": {"this_property": ["r²SCAN relaxation in a fixed cell, 6 runs (28 atoms, 72 k-points): from 33 s (3 steps) to 66 s (6 steps) on 16 vCPUs (AMD EPYC), summing to 5.3 min.", "r²SCAN single point with band energies, 3 runs (28 atoms, 54 k-points, bands at 35 k-points): 27 to 31 s each on 16 vCPUs (AMD EPYC), summing to 87 s.", "Together these used 1.8 vCPU-hours."]}}